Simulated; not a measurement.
{"formula": "HfAgZn2", "space_group": "Cmcm", "property": "relaxed structure and formation energy", "method": {"name": "r²SCAN", "program": "dft", "known_error": "On alloys and other crystals with few anions or none in our tests, it missed measured formation enthalpies by 0.05 eV per atom and volumes by 1.5% on average. Its competing phases and elements may have used any of our builds. Put on one zero, their energies agreed within 0.13 meV per atom in nine of ten, but about one magnetic run in fifty ended in another state."}, "notes": ["A learned potential took the relaxation's first steps, and DFT finished it. No distortion of lower symmetry was looked for, except any that an order of spins or orbitals brings, so the crystal may be unstable against one.", "The values with spin–orbit coupling rest on a further run, with no atom moved. All the others leave it out.", "The hull is built from a list of measured and predicted phases of these elements, in the same method. Most of those were relaxed by a learned potential and then loosely by DFT, which in a few left the potential's cell as it was.", "In our tests the cohesive energies of 22 transition metals missed by 0.4 eV per atom on average, and a compound carries its elements' errors in proportion.", "The states at the Fermi level are averaged over about 0.1 eV.", "The formation energy is relative to hcp Hf, fcc Ag and hcp Zn.", "Our list of phases has no other structure of this formula, so none was compared."], "structure": {"cell": {"a": 4.286, "b": 9.923, "c": 6.281}, "sites": [["Hf", "4c", 0, 0.0816, 0.25], ["Ag", "4c", 0, 0.7945, 0.25], ["Zn", "8f", 0, 0.3811, 0.0514]], "relaxed_in": "r²SCAN", "before_relaxation": {"source": "a guess, made by putting other elements into a known structure and scaling its cell", "space_group": "Cmcm", "cell": {"a": 4.421, "b": 9.798, "c": 6.292}, "sites": [["Hf", "4c", 0, 0.0981, 0.25], ["Ag", "4c", 0, 0.7999, 0.25], ["Zn", "8f", 0, 0.3821, 0.0586]]}}, "values": {"formation_energy_eV_per_atom": -0.088, "energy_above_hull_meV_per_atom": 127, "cohesive_energy_eV_per_atom": 3.13, "band_gap_eV": 0.0, "states_at_fermi_level_per_eV_per_atom": 0.52, "unenhanced_sommerfeld_coefficient_mJ_per_K2_per_mol_of_atoms": 1.22, "density_g_per_cm3": 10.37, "volume_Å3_per_atom": 16.7, "magnetic_order": "none", "formation_energy_with_spin_orbit_eV_per_atom": -0.088, "band_gap_with_spin_orbit_eV": 0.0, "states_at_fermi_level_with_spin_orbit_per_eV_per_atom": 0.52, "dimensions_of_bonding": 3, "is_polar": false, "nearest_neighbours_Å": {"Zn–Zn": 2.45, "Ag–Zn": 2.57, "Hf–Ag": 2.85}, "neighbours": {"Hf": "5 Ag (1 at 2.85, 2 at 3.01 and 2 at 3.37 Å), 10 Zn (4 at 2.88, 4 at 3.18 and 2 at 3.22 Å) and 2 Hf at 3.53 Å", "Ag": "6 Zn (2 at 2.57 and 4 at 2.62 Å) and 5 Hf (1 at 2.85, 2 at 3.01 and 2 at 3.37 Å)", "Zn": "2 Zn at 2.45 and 2.50 Å, 3 Ag (1 at 2.57 and 2 at 2.62 Å) and 5 Hf (2 at 2.88, 2 at 3.18 and 1 at 3.22 Å)"}, "shortest_distances_of_other_pairs_Å": {"Ag–Ag": 3.9}, "lowest_mixture_of_other_formulas": [{"formula": "HfZn2", "space_group": "Fd-3m", "share_of_atoms": 0.75, "formation_energy_eV_per_atom": -0.288, "structure_is_from": "the Materials Project"}, {"formula": "Ag", "share_of_atoms": 0.25}], "energy_above_that_mixture_meV_per_atom": 127}, "notes_on_the_results": {"notes": ["No lower state came from starting with parallel or opposed spins."]}, "run_times": {"relaxation_and_ground_state": ["The learned potential PET-MAD, first guess at the structure, which DFT may not use (8 atoms): 12 s on 4 vCPUs (AMD EPYC).", "r²SCAN single point, 8 runs (8 atoms): from 9 s (72 k-points, spin-polarised) to 28 s (240 k-points, spin-polarised, light settings) on 4 vCPUs (AMD EPYC), summing to 2.1 min.", "r²SCAN single point, 4 runs (16 atoms, spin-polarised, light settings): from 13 s (120 k-points) to 24 s (160 k-points) on 16 vCPUs (AMD EPYC), summing to 68 s.", "r²SCAN relaxation (8 atoms, 300 k-points, 5 steps): 8 s on 16 vCPUs (AMD EPYC).", "r²SCAN single point with band energies (8 atoms, 320 k-points, bands at 261 k-points): 11 s on 16 vCPUs (AMD EPYC).", "r²SCAN single point with density of states (8 atoms, 162 k-points, 1,296-point k-mesh for the density of states): 11 s on 16 vCPUs (AMD EPYC).", "r²SCAN+SOC single point with density of states (8 atoms, 162 k-points, 1,296-point k-mesh for the density of states): 33 s on 16 vCPUs (AMD EPYC).", "Together these used 44 vCPU-minutes."]}}